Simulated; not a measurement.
{"material": "amorphous SiO₂/largely crystalline HfO₂ with an oxide layer of 75% Dy and 25% B", "family": "dipole layers between amorphous silica and largely crystalline hafnia", "design": {"dopant": "Dy", "codopant": "B", "share": 25}, "added_cations_1e14_per_cm2": {"B": 1.81, "Dy": 5.44}, "method": "Learned potentials made this structure. NEP89 quenched the two films, and PET-MAD relaxed them, and then, with every mass set to 25 u, melted the middle of the stack at 5000 K, held it at 3200 K for 4.5 ps, cooled it to 1400 K in 9 ps and then to 100 K, and relaxed it. r²SCAN in our DFT code at 500 eV (PAW, Γ point, dipole correction) then relaxed it for up to 12 steps, towards 0.12 eV/Å. Atoms tagged 0 stayed where the potentials put them, and those tagged 2 moved as one body. The undoped stacks' and crystalline oxides' values were calculated beforehand in our DFT code, with the same PAW files. A threshold shift is the vacuum step of a blank, which is the same stack with a layer of HfO₂, less this stack's. The learned potential is poor for open 4f shells, so it melted Y in place of Dy, and only the DFT relaxation tells the two apart. There Dy is trivalent, with its 4f electrons held in the core, so their levels are left out of the gap.", "check_against_measurements": "This method missed its check: for six elements, differences between mean shifts were 0.32 V off, where 0.25 was allowed and predicting no change gives 0.44. That supports a large change's direction, and not its size. The other quantities are unchecked. No measured shift was compared for B. Measured with Dy alone, in other stacks: about −0.25 V from a 1 nm cap, of which an unknown share reached the interface (Van Elshocht et al., Journal of Vacuum Science and Technology B 27, 209, 2009).", "limits": "There is no silicon channel, gate metal or fixed charge, and the layer was put at the interface by hand. The potentials have no explicit long-range electrostatics. PET-MAD's energies favour large dipoles more than r²SCAN's do, so it probably exaggerates differences between layers. The slab's free faces can set its gap. The melt's height is fixed by an assumed volume for each oxide, which the added thickness mostly repeats.", "note": "This is one small glass. Its step scatters from glass to glass by 0.6 to 1.2 V, depending on the layer, so only the mean of many is a prediction. A state's shares are as our DFT code divides it among the atoms, and another division would give other shares.", "caution": "Some of these results are doubtful; see the notes after them.", "zero_of_the_shifts": "The blank only adds HfO₂ to HfO₂, which should shift nothing, yet its vacuum step lies 0.26 ± 0.05 V from that of the stack with no layer, for an unknown cause. So the zero of these shifts is unsure by about that much, and those from the blank were mostly more negative than the measured ones. This layer's mean shift is negative from the blank and positive from the stack with no layer, so the calculation doesn't show which way it moves a threshold.", "threshold_shift_of_all_cells_V": {"mean": -0.259, "standard_error": 0.069, "cells": 128, "mean_from_the_stack_with_no_layer": 0.006}, "r2SCAN": {"vacuum_step_hafnia_less_silica_eV": -0.977, "slab_gap_eV": 3.92, "highest_filled_state_shares": {"O": 0.95, "Si": 0.0, "Hf": 0.05, "B": 0.0, "Dy": 0.0}, "lowest_empty_state_shares": {"O": 0.44, "Si": 0.01, "Hf": 0.39, "B": 0.0, "Dy": 0.15}, "threshold_shift_V": -0.451, "largest_force_left_eV_per_angstrom": 0.573, "dopants": {"B": {"effective_coordination_number": 2.98, "oxygen_bond_angstrom": 1.379, "share_of_its_oxygens_on_Si": 0.0, "share_of_its_oxygens_on_Hf": 0.8}, "Dy": {"effective_coordination_number": 5.3, "oxygen_bond_angstrom": 2.272, "share_of_its_oxygens_on_Si": 0.76, "share_of_its_oxygens_on_Hf": 0.48}}, "Si_O_Si_bridges": 38, "oxygens_on_one_Si": 20, "O_O_bonds": 0}, "structure_from_the_learned_potentials": {"cell_angstrom": [10.5, 10.5, 29.0], "elements": "O Si Si Si O O O Si O O O Si Si O Si O Si Si Si O Si O O Si O O O Si Si O O O O O Si O O Si O O Si O O O O Si O O Si O O O O Si O Si O O O Si Si O O Si O O O O O O O O O O O O O O O Hf O O O Hf O O O Hf O O Hf O Hf O O O O Hf O O O Hf O O Hf O O Hf Hf Hf O O O Hf O Hf O O O O O Hf Hf Hf Hf O O O Hf Hf O O Hf O O O Hf Hf Hf O Hf O O O B Dy O O Dy O O Dy O O Dy Dy O B O O O O O Dy", "tags": "00111100000110111001000110100110001110100111110011010100111110001101111012212111111212121221211121122221122121122121221212122111122212221121222111111111111111111111", "positions_angstrom": [[3.377, 3.662, 6.024], [4.443, 4.417, 7.008], [7.226, 6.676, 9.174], [2.287, 3.467, 15.38], [6.884, 5.808, 10.513], [2.242, 6.36, 11.906], [4.053, 10.207, 8.473], [3.452, 9.07, 7.47], [10.32, 10.194, 5.838], [0.429, 7.787, 7.121], [9.6, 4.135, 7.336], [3.504, 10.073, 11.903], [5.208, 0.253, 9.468], [0.727, 4.237, 5.381], [6.487, 3.788, 14.398], [5.439, 1.844, 9.212], [1.776, 7.785, 11.321], [1.226, 7.245, 8.47], [0.24, 4.218, 8.454], [10.408, 9.448, 17.838], [5.361, 7.169, 6.953], [0.87, 9.965, 8.293], [9.397, 2.346, 5.347], [0.917, 8.127, 14.057], [0.742, 1.446, 10.005], [4.699, 8.564, 6.566], [1.422, 2.937, 12.224], [9.644, 3.925, 5.749], [10.428, 0.563, 8.968], [3.079, 8.727, 11.135], [9.164, 10.356, 9.621], [4.219, 6.012, 6.886], [7.773, 5.666, 7.98], [6.551, 6.678, 5.961], [1.845, 1.927, 11.048], [7.681, 3.352, 11.118], [10.109, 3.82, 9.953], [0.819, 9.331, 6.793], [4.967, 8.767, 18.75], [2.749, 7.837, 8.308], [1.814, 3.294, 6.227], [8.136, 7.921, 9.686], [2.792, 1.948, 15.063], [3.808, 10.085, 13.452], [6.463, 4.783, 13.043], [6.645, 8.275, 13.793], [6.019, 4.172, 6.616], [0.948, 5.666, 8.566], [7.883, 9.497, 10.114], [6.592, 9.989, 9.239], [9.992, 1.498, 7.715], [0.89, 8.524, 12.487], [1.41, 1.772, 5.817], [4.497, 3.038, 9.75], [2.364, 9.515, 6.342], [7.235, 5.285, 6.471], [5.308, 7.722, 13.11], [3.116, 2.443, 10.271], [0.856, 7.729, 9.988], [9.31, 3.438, 11.4], [6.569, 4.501, 11.393], [4.112, 3.984, 8.533], [5.928, 7.349, 8.48], [10.37, 1.303, 6.133], [9.537, 1.99, 12.163], [2.167, 0.581, 11.918], [1.483, 3.366, 7.825], [7.638, 9.874, 11.646], [4.714, 0.187, 11.025], [10.478, 6.76, 14.179], [5.144, 3.874, 10.975], [8.346, 4.826, 5.354], [8.644, 1.352, 19.882], [3.484, 5.306, 21.835], [10.483, 0.055, 21.832], [3.541, 5.675, 18.681], [6.982, 7.833, 21.645], [1.646, 6.75, 20.026], [2.299, 7.625, 14.778], [1.57, 5.264, 18.288], [5.371, 6.786, 20.143], [9.162, 6.64, 19.703], [10.189, 4.292, 17.662], [10.484, 3.832, 23.221], [8.634, 3.899, 19.608], [8.732, 2.538, 23.592], [9.491, 4.676, 12.453], [1.733, 1.168, 22.115], [6.721, 7.367, 15.239], [5.232, 7.79, 23.601], [3.484, 3.83, 23.218], [6.616, 4.533, 18.205], [5.235, 1.167, 22.115], [4.161, 9.506, 16.256], [2.673, 4.101, 16.848], [4.547, 6.659, 16.555], [3.482, 2.579, 21.632], [10.381, 2.772, 19.463], [5.458, 1.305, 19.896], [1.737, 4.978, 23.652], [3.483, 0.052, 21.829], [8.733, 6.424, 22.132], [1.732, 2.538, 23.586], [2.215, 9.34, 19.179], [6.82, 8.321, 19.579], [8.734, 10.234, 23.649], [10.484, 5.308, 21.84], [4.776, 4.74, 17.371], [10.482, 9.087, 23.228], [9.356, 2.758, 16.265], [1.382, 3.972, 19.7], [5.233, 2.537, 23.587], [10.476, 2.583, 21.634], [8.819, 0.11, 18.226], [5.234, 4.977, 23.651], [0.074, 8.128, 19.43], [10.474, 7.834, 21.646], [8.73, 7.791, 23.607], [7.771, 2.046, 17.47], [6.982, 2.581, 21.632], [6.577, 9.836, 14.342], [8.733, 1.171, 22.118], [7.012, 2.713, 19.25], [5.235, 6.419, 22.129], [6.985, 3.83, 23.22], [7.109, 9.703, 17.676], [10.288, 1.656, 17.686], [8.067, 7.698, 13.267], [5.747, 8.376, 16.797], [3.483, 9.086, 23.224], [6.985, 5.306, 21.837], [1.734, 10.233, 23.646], [8.419, 5.557, 18.202], [5.232, 10.233, 23.647], [1.73, 7.791, 23.599], [8.735, 4.979, 23.653], [3.603, 7.525, 19.602], [8.55, 6.205, 14.525], [6.983, 9.085, 23.227], [0.655, 9.541, 14.848], [1.733, 6.42, 22.129], [6.984, 0.053, 21.832], [3.481, 7.831, 21.644], [1.426, 1.03, 19.94], [4.501, 1.636, 18.945], [1.067, 4.982, 12.975], [2.776, 4.598, 14.32], [7.018, 7.121, 18.076], [4.703, 0.648, 14.941], [6.253, 2.227, 14.047], [4.885, 2.729, 18.192], [0.764, 1.282, 13.82], [0.648, 3.296, 15.098], [9.286, 1.351, 14.859], [4.133, 6.433, 14.35], [7.831, 0.874, 13.125], [8.912, 6.252, 16.409], [2.348, 0.248, 19.314], [5.336, 4.364, 15.392], [1.051, 7.166, 17.709], [3.409, 0.867, 18.671], [8.718, 9.189, 19.725], [7.984, 4.099, 15.033], [1.867, 8.944, 16.684]]}, "structure_after_r2SCAN": {"cell_angstrom": [10.5, 10.5, 29.0], "elements": "O Si Si Si O O O Si O O O Si Si O Si O Si Si Si O Si O O Si O O O Si Si O O O O O Si O O Si O O Si O O O O Si O O Si O O O O Si O Si O O O Si Si O O Si O O O O O O O O O O O O O O O Hf O O O Hf O O O Hf O O Hf O Hf O O O O Hf O O O Hf O O Hf O O Hf Hf Hf O O O Hf O Hf O O O O O Hf Hf Hf Hf O O O Hf Hf O O Hf O O O Hf Hf Hf O Hf O O O B Dy O O Dy O O Dy O O Dy Dy O B O O O O O Dy", "tags": "00111100000110111001000110100110001110100111110011010100111110001101111012212111111212121221211121122221122121122121221212122111122212221121222111111111111111111111", "positions_angstrom": [[3.377, 3.662, 6.024], [4.443, 4.417, 7.008], [7.229, 6.692, 9.154], [2.994, 3.213, 15.209], [6.749, 5.954, 10.526], [2.203, 5.944, 11.477], [4.053, 10.207, 8.473], [3.452, 9.07, 7.47], [10.32, 10.194, 5.838], [0.429, 7.787, 7.121], [9.6, 4.135, 7.336], [3.564, 9.743, 11.774], [5.244, 0.195, 9.466], [0.727, 4.237, 5.381], [6.836, 3.35, 14.115], [5.438, 1.792, 9.242], [1.891, 7.488, 11.196], [1.226, 7.245, 8.47], [0.24, 4.218, 8.454], [11.328, 9.225, 17.652], [5.361, 7.169, 6.953], [0.87, 9.965, 8.293], [9.397, 2.346, 5.347], [1.38, 7.678, 14.019], [0.774, 1.456, 9.958], [4.699, 8.564, 6.566], [1.529, 2.457, 12.381], [9.644, 3.925, 5.749], [10.428, 0.563, 8.968], [3.294, 8.329, 11.073], [9.184, 10.36, 9.656], [4.219, 6.012, 6.886], [7.773, 5.666, 7.98], [6.551, 6.678, 5.961], [1.911, 1.674, 11.03], [7.803, 3.64, 10.761], [10.251, 3.818, 9.943], [0.819, 9.331, 6.793], [5.959, 8.457, 18.465], [2.749, 7.837, 8.308], [1.814, 3.294, 6.227], [8.225, 7.892, 9.594], [3.449, 1.65, 14.997], [3.756, 9.891, 13.36], [6.609, 4.568, 12.931], [7.185, 7.893, 13.517], [6.019, 4.172, 6.616], [0.948, 5.666, 8.566], [7.958, 9.424, 10.143], [6.646, 9.954, 9.315], [9.992, 1.498, 7.715], [1.201, 8.188, 12.504], [1.41, 1.772, 5.817], [4.49, 3.002, 9.732], [2.364, 9.515, 6.342], [7.235, 5.285, 6.471], [5.714, 7.522, 12.988], [3.148, 2.384, 10.337], [0.858, 7.767, 9.968], [9.34, 3.428, 11.26], [6.581, 4.539, 11.252], [4.112, 3.984, 8.533], [5.928, 7.349, 8.48], [10.37, 1.303, 6.133], [9.361, 1.937, 11.828], [2.198, 0.181, 11.642], [1.483, 3.366, 7.825], [7.81, 9.594, 11.741], [4.766, -0.003, 11.016], [10.903, 6.343, 14.145], [5.173, 3.847, 10.926], [8.346, 4.826, 5.354], [9.494, 1.035, 19.563], [4.345, 4.953, 21.513], [11.344, -0.298, 21.51], [4.334, 5.311, 18.541], [7.844, 7.48, 21.323], [2.494, 6.46, 19.709], [2.823, 7.104, 14.553], [2.356, 4.932, 18.146], [6.274, 6.417, 19.794], [9.8, 6.39, 19.499], [11.034, 3.984, 17.568], [11.345, 3.479, 22.898], [9.446, 3.582, 19.401], [9.593, 2.186, 23.27], [9.761, 4.535, 12.429], [2.595, 0.816, 21.792], [7.272, 6.827, 14.898], [6.094, 7.438, 23.278], [4.345, 3.478, 22.895], [7.384, 4.245, 18.116], [6.096, 0.815, 21.792], [4.816, 9.083, 16.033], [3.441, 3.895, 16.621], [5.245, 6.405, 16.473], [4.343, 2.227, 21.309], [11.214, 2.445, 19.146], [6.297, 0.945, 19.597], [2.598, 4.626, 23.329], [4.345, -0.3, 21.507], [9.595, 6.071, 21.81], [2.594, 2.185, 23.263], [3.129, 8.95, 18.837], [7.789, 7.887, 19.234], [9.595, 9.882, 23.326], [11.346, 4.955, 21.517], [5.558, 4.42, 17.265], [11.344, 8.735, 22.905], [10.005, 2.672, 15.98], [2.26, 3.577, 19.488], [6.095, 2.184, 23.264], [11.337, 2.231, 21.311], [9.68, -0.153, 17.872], [6.095, 4.624, 23.328], [0.851, 7.816, 19.168], [11.336, 7.482, 21.324], [9.592, 7.439, 23.285], [8.531, 1.84, 17.214], [7.843, 2.228, 21.31], [7.144, 9.34, 14.39], [9.594, 0.818, 21.795], [7.826, 2.395, 19.04], [6.097, 6.067, 21.806], [7.846, 3.478, 22.898], [8.025, 9.406, 17.217], [11.036, 1.426, 17.326], [8.531, 7.234, 12.9], [6.601, 8.126, 16.459], [4.345, 8.734, 22.902], [7.847, 4.954, 21.515], [2.596, 9.881, 23.323], [9.207, 5.141, 17.994], [6.094, 9.88, 23.324], [2.592, 7.439, 23.277], [9.597, 4.626, 23.33], [4.532, 7.213, 19.28], [9.005, 5.629, 14.057], [7.845, 8.733, 22.904], [1.221, 9.065, 14.878], [2.595, 6.068, 21.806], [7.846, -0.3, 21.51], [4.342, 7.478, 21.321], [2.291, 0.628, 19.603], [5.326, 1.293, 18.671], [1.521, 4.6, 12.945], [3.451, 4.226, 14.016], [7.972, 6.802, 17.605], [5.166, 0.181, 14.674], [6.487, 1.812, 13.716], [5.644, 2.446, 17.986], [1.59, 0.754, 13.99], [1.358, 3.078, 15.001], [10.019, 1.089, 14.653], [4.836, 6.045, 14.312], [8.378, 0.653, 13.159], [9.376, 4.963, 15.968], [3.222, -0.134, 18.975], [5.915, 3.986, 15.286], [1.521, 6.748, 17.471], [4.279, 0.494, 18.34], [9.547, 8.924, 19.392], [8.419, 3.406, 14.413], [2.62, 8.437, 16.493]]}, "notes_on_the_results": {"known_limit": "Where our DFT code holds a lanthanide's 4f shell in the core, it uses pslibrary's PAW files with an added f projector. That projector was set by agreement with VASP, so a repeat in VASP isn't wholly independent. "}, "run_times": ["melt and quench of 2 cells with the learned potential PET-MAD, 64 runs (164 atoms): 3,274 to 5,510 s each on 4 vCPUs (AMD EPYC).", "r²SCAN relaxation in our DFT code, 128 runs (164 atoms): 138 to 979 s each on 16 vCPUs (AMD EPYC, Intel Xeon).", "HSE06 single point in our DFT code, 4 runs (164 atoms): 504 to 807 s each on 16 vCPUs (AMD EPYC)."]}